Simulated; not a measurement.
{"formula": "InF3", "space_group": "R-3c", "property": "relaxed structure and ground state", "method": {"name": "BLYP", "program": "dft", "in_general": "The crystal is relaxed with density functional theory in a plane-wave PAW code, using BLYP, a GGA functional, with spin. DFT starts from a learned potential's guess (PET-MAD or PET-OMat) where that lies near the starting structure, and from the starting structure too where the guess goes far. A few collinear magnetic orders are tried wherever a moment survives, and the relaxation keeps the starting symmetry unless such an order lowers it. All this is at 0 K, for perfectly ordered crystals, without zero-point energy, spin–orbit coupling, a Hubbard U or long-range dispersion forces."}, "structure": {"cell": {"a": 5.731, "c": 14.631}, "sites": [["In", "6b", 0, 0, 0], ["F", "18e", 0.4121, 0, 0.25]], "relaxed_in": "BLYP", "starting_structure": "a measured one from the Crystallography Open Database", "before_relaxation": {"space_group": "R-3c", "cell": {"a": 5.41, "c": 14.377}, "sites": [["In", "6b", 0, 0, 0], ["F", "18e", 0.3916, 0, 0.25]]}}, "values": {"volume_Å3_per_atom": 17.34, "density_g_per_cm3": 4.11, "formation_energy_eV_per_atom": -2.54, "band_gap_eV": 3.76, "least_direct_gap_eV": 3.76, "magnetic_order": "none"}, "measured": ["Measured at an unlisted temperature: a = 5.410 Å and c = 14.377 Å (Hoppe and Kissel, Journal of Fluorine Chemistry 24, 327, 1984; COD 1535574). The relaxed volume is 14.2% larger. In the measured cell, the relaxed fractional coordinates put every atom within 0.12 Å of its measured place."], "notes_on_the_results": {"notes": ["Relaxed InF₃: space group R-3c, 8 atoms in the primitive cell, 17.34 Å³ per atom, 4.11 g/cm³", "Neighbours: In has 6 F at 2.12 Å [InF₆ octahedron]. F has 2 In at 2.12 Å (152° apart).", "DFT ends in this structure both from the starting structure and from a learned potential's guess.", "Formation energy: −2.540 eV per atom, from tetragonal In (space group I4/mmm) and F₂ molecules.", "Magnetism: no moments survive from a start with parallel spins.", "Band gap (BLYP): 3.76 eV, direct, at Γ."]}, "run_times": {"this_calculation": ["BLYP single point, 3 runs (8 atoms): from 2 s (7×7×7 k-mesh) to 3 s (108 k-points, spin-polarised) on 4 vCPUs (AMD EPYC), summing to 8 s.", "BLYP relaxation, 3 runs (8 atoms): from 3 s (4×4×4 k-mesh, 2 steps) to 10 s (108 k-points, 11 steps) on 4 vCPUs (AMD EPYC), summing to 18 s.", "BLYP single point with band energies, 2 runs (8 atoms, 4×4×4 k-mesh): 2 s (bands at 19 k-points) and 3 s (bands at 60 k-points) on 4 vCPUs (AMD EPYC).", "Together these used 2.1 vCPU-minutes."]}}